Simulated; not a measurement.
{"formula": "KNpGeBr6", "space_group": "P-31c", "property": "band gap", "method": {"name": "HSE06, without phonons or spin–orbit coupling", "program": "dft", "known_error": "We have no test on such magnets, and in our tests on four magnetic dioxides of actinides HSE06 missed the measured gap by 0.3 eV on average."}, "notes": ["Spin–orbit coupling, which is left out, splits a partly filled f shell, and may change this gap markedly.", "The remaining notes are on the crystal's structure and ground state.", "A partly filled 5f shell has several states in r²SCAN, and a calculation can end in one that is up to 0.1 eV per atom above the lowest, with another gap and another ranking of the magnetic orders.", "The ground state's moments on neptunium are the spins alone, without the orbital moments that spin–orbit coupling brings. The real moments on neptunium, and their order, may be quite different, or they may vanish.", "r²SCAN puts the filled 5f levels of neptunium too high and the empty ones too low, so the real gap may be much wider than r²SCAN's, as it was by 1.5 to 2 eV in our tests of three dioxides.", "r²SCAN+rVV10 can choose the wrong magnetic order, or give one to a crystal that really has none."], "caution": "Some of these results are doubtful; see the notes after them.", "structure": {"cell": {"a": 7.325, "c": 13.72}, "sites": [["K", "2b", 0, 0, 0], ["Np", "2c", "1/3", "2/3", 0.25], ["Ge", "2d", "2/3", "1/3", 0.25], ["Br", "12i", 0.0093, 0.3731, 0.6298]], "relaxed_in": "r²SCAN+rVV10", "starting_structure": "a calculated one from the Alexandria database"}, "values": {"band_gap_eV": 3.76, "gap_type": "direct", "valence_top_at": "Γ", "conduction_bottom_at": "Γ", "least_direct_gap_eV": 3.76, "band_gap_with_spin_orbit_eV": null}, "ground_state": {"method": "r²SCAN+rVV10", "program": "dft", "energy_above_hull_meV_per_atom": 55, "band_gap_eV": 1.91, "band_gap_with_spin_orbit_eV": 1.87, "magnetic_order": "ferromagnetic", "kind_of_order_is_decided_in_this_method": false}, "notes_on_the_results": {"notes": ["Both edges belong to the majority spin.", "HSE06's state is the lower of two that were found with the d or f orbitals filled differently, by 7 meV per atom.", "HSE06 with spin–orbit coupling isn't set up here for magnets. The change that the coupling makes in r²SCAN+rVV10 would leave a gap of 3.72 eV, but what it does to this partly filled shell there needn't hold in HSE06.", "The remaining notes are on the crystal's structure and ground state.", "The magnetic order is undecided, since the lowest states are too close to rank with confidence. The spins lie 7.3 Å or more apart and hardly couple, so they would be paramagnetic at all but the lowest temperatures."]}, "run_times": {"this_property": ["HSE06 single point with band energies (18 atoms, 12 k-points, bands at 2 k-points, spin-polarised): 11 min on 16 vCPUs (Intel Xeon).", "HSE06 single point with band energies (18 atoms, 12 k-points, bands at 2 k-points, spin-polarised): 3.4 min on 32 vCPUs (Intel Xeon).", "PBEsol+U single point, 3 runs (18 atoms, 2×2×2 k-mesh, spin-polarised): 32 s to 1.7 min each on 4 vCPUs (Intel Xeon), summing to 2.8 min.", "PBEsol+U search for the lowest filling of the orbitals (18 atoms, 2×2×2 k-mesh, spin-polarised, light settings): 2.2 min on 4 vCPUs (Intel Xeon).", "Together these used 5.1 vCPU-hours."]}}